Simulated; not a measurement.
{"formula": "CeVO4", "space_group": "I4_1/amd", "property": "the thermal expansion, the Grüneisen parameter, and the volume and bulk modulus when warm", "method": {"name": "quasi-harmonic phonons, starting from the crystal as relaxed in r²SCAN+U (U = 1 eV on Ce and 1 eV on V)", "program": "The DFT code; the learned potential PET-OMat", "settings": {"functional": "PBEsol", "axes": false}, "run_in": "PBEsol", "in_general": "Phonons at a few wavevectors are calculated with the crystal pulled and pushed, after relaxing it in the chosen functional. Grüneisen's relation gives the expansion, at the volume of 0 K. Further anharmonicity and magnetic disorder are left out. For 50 simple crystals at 300 K, PBEsol and r²SCAN were typically 5–10% off measurement, and one time in ten a quarter off (Adachi, 2009; Corruccini and Gniewek, 1961; others). The DFT code gives the forces and stresses. Our own scripts take the compliance and the phonons by finite differences, and sum over the modes. Learned potentials, on structures that they relaxed, usually guide the choice of wavevectors and swelling."}, "structure": {"origin_choice": 2, "cell": {"a": 7.409, "c": 6.483}, "sites": [["Ce", "4a", 0, 0.75, 0.125], ["V", "4b", 0, 0.25, 0.375], ["O", "16h", 0, 0.0718, 0.2065]], "relaxed_in": "r²SCAN+U (U = 1 eV on Ce and 1 eV on V)", "starting_structure": "a measured one from the Crystallography Open Database"}, "values": {"mean_linear_thermal_expansion_at_300_K_by_PBEsol_in_10⁻⁶/K": null, "mean_linear_thermal_expansion_from_300_to_1000_K_by_PBEsol_in_10⁻⁶/K": null, "mean_Grüneisen_parameter_at_300_K_by_PBEsol": null, "thermal_pressure_coefficient_at_300_K_by_PBEsol_in_MPa/K": null, "Reuss_bulk_modulus_at_300_K_by_PBEsol_in_GPa": null, "heat_capacity_at_constant_pressure_at_300_K_by_PBEsol_in_J/(K·mol_of_atoms)": null, "volume_at_300_K_with_vibrations_by_PBEsol_in_Å³_per_atom": null, "mean_linear_thermal_expansion_at_300_K_in_the_full_quasi-harmonic_approximation_by_PBEsol_in_10⁻⁶/K": null, "share_of_the_positive_part_of_the_expansion_at_300_K_that_modes_with_a_negative_Grüneisen_parameter_cancel_by_PBEsol_in_%": null}, "notes_on_the_results": {"notes": ["Thermal expansion, quasi-harmonic to first order, in the DFT code with PBEsol, after relaxing the crystal again in that method, to 14.09 Å³ per atom. There it has lost its gap, so it is in another electronic state. Its largest moment there is 0.56 μB, where r²SCAN+U gave 0.91. The expansion isn't settled, since in at least one of its runs a moment ended 1.2 μB from its value in the relaxed crystal, because either the moments are delicate or that run settled in another magnetic state."]}, "run_times": {"this_calculation": ["PBEsol single point, 14 runs (12 atoms, spin-polarised): from 16 s (45 k-points) to 78 s (8×8×8 k-mesh) on 4 vCPUs (AMD EPYC), summing to 13 min.", "PBEsol single point, 22 runs (24 atoms, 90 k-points, spin-polarised): 86 s to 10 min each on 16 vCPUs, summing to 78 min.", "PBEsol relaxation, 2 runs (12 atoms, 6×6×6 k-mesh, spin-polarised, 8 steps): 66 s to 1.9 min each on 16 vCPUs.", "The learned potential PET-OMat, relaxation, and quasi-harmonic phonons in supercells (12-atom unit cell): 90 s on 4 vCPUs (AMD EPYC).", "PBEsol single point, with its SCF unconverged, 4 runs (24 atoms, 90 k-points, spin-polarised): 2.6 to 5.1 min each on 16 vCPUs (AMD EPYC), summing to 13 min.", "Together these used 26 vCPU-hours."]}}